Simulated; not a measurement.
{"formula": "C13H16FNO", "space_group": "P2_1", "property": "refractive index and optical absorption", "method": {"name": "r²SCAN+rVV10 by independent particles, moved to HSE06's gap, without excitons, local fields, phonons or spin–orbit coupling", "program": "dft", "known_error": "In our tests on three crystals of molecules or rare-gas atoms the refractive index was 6 to 9% too high, partly because their relaxed cells are denser than the measured ones."}, "notes": ["Local fields, which are strong in a molecule or a molecular ion, would lower the index most along its bonds, and can halve the birefringence, though they hardly changed a carbonate's.", "The onsets rest on HSE06's gap, which is too narrow in such crystals, and leave out excitons, which lower a real edge and so take back much of that error, or reverse it. In our two tests, that gap lay 0.3 and 0.4 eV above the measured edge of absorption.", "Coordinates of k are in the reciprocal axes of the conventional cell.", "The remaining notes are on the crystal's structure and ground state.", "In a crystal of molecules, the gap in r²SCAN+rVV10 was typically 35 to 45% narrower than by G₀W₀ in our tests."], "structure": {"cell": {"a": 5.119, "b": 6.424, "c": 16.325, "beta": 90.86}, "sites": [["C", "2a", 0.0172, 0, 0.2226], ["C", "2a", 0.0365, 0.6738, 0.8363], ["C", "2a", 0.0967, 0.5151, 0.1151], ["C", "2a", 0.115, 0.0193, 0.9395], ["C", "2a", 0.1347, 0.3432, 0.1652], ["C", "2a", 0.161, 0.1328, 0.543], ["C", "2a", 0.1605, 0.2228, 0.6927], ["C", "2a", 0.1878, 0.3076, 0.6058], ["C", "2a", 0.2435, 0.6832, 0.8924], ["C", "2a", 0.2854, 0.8511, 0.9439], ["C", "2a", 0.3298, 0.8756, 0.6478], ["C", "2a", 0.3546, 0.957, 0.5604], ["C", "2a", 0.3595, 0.0519, 0.7099], ["H", "2a", 0.0365, 0.6593, 0.3008], ["H", "2a", 0.0379, 0.5697, 0.4549], ["H", "2a", 0.0404, 0.4281, 0.5951], ["H", "2a", 0.1472, 0.1525, 0.9791], ["H", "2a", 0.1369, 0.8031, 0.6545], ["H", "2a", 0.1863, 0.194, 0.481], ["H", "2a", 0.2308, 0.6456, 0.1191], ["H", "2a", 0.2978, 0.3356, 0.208], ["H", "2a", 0.3258, 0.8305, 0.5163], ["H", "2a", 0.3348, -0.0047, 0.7724], ["H", "2a", 0.3731, 0.4306, 0.7693], ["H", "2a", 0.3802, 0.3817, 0.6011], ["H", "2a", 0.4492, 0.8486, 0.9864], ["H", "2a", 0.4447, 0.62, 0.2935], ["H", "2a", 0.4742, 0.7535, 0.6603], ["H", "2a", 0.4463, 0.5153, 0.4482], ["O", "2a", 0.2426, 0.9689, 0.2485], ["N", "2a", 0.1881, 0.3872, 0.7534], ["F", "2a", 0.411, 0.5212, 0.8994]], "relaxed_in": "r²SCAN+rVV10", "starting_structure": "a measured one from the Crystallography Open Database"}, "values": {"refractive_index_at_long_wavelengths": 1.7, "electronic_permittivity": 2.88, "refractive_index_at_589_nm": 1.73, "refractive_index_at_589_nm_by_polarisation": {"at 31° from c": 1.63, "along b": 1.75, "at 32° from a": 1.79}, "birefringence_at_long_wavelengths": 0.146, "birefringence_at_589_nm": 0.16, "abbe_number": 30, "onset_of_direct_absorption_at_1_per_μm_eV": 4.78, "onset_above_band_gap_eV": 0.0, "onset_of_direct_absorption_at_10_per_μm_eV": 4.87, "direct_absorption_at_589_nm_per_μm": 0, "efficiency_of_an_ideal_solar_cell_0.5_μm_thick_by_direct_absorption_percent": 0.0}, "ground_state": {"method": "r²SCAN+rVV10", "program": "dft", "energy_above_hull_meV_per_atom": 151, "magnetic_order": "none"}, "notes_on_the_results": {"notes": ["Every transition is moved up by 0.87 eV, which makes the least direct gap 4.78 eV, as in HSE06. That is also its band gap.", "The transition across r²SCAN+rVV10's least direct gap, at the zone-boundary point k = (0.5, 0, 0), is weak: its Kane energy 2|p|²/m is 0.51 eV, as a mean over polarisations. The first transition at that point whose mean Kane energy is 1 eV or more lies 0.29 eV higher. But absorption is strong just above that gap, so the transition across the least direct gap doesn't describe the edge.", "The polarisations' onsets lie close together: their spread, from where one reaches 1 per μm to where all do, is 0.05 eV.", "Up to 12 eV, the mean ε₂, smoothed by 0.1 eV, has peaks of 2.4 at 5.2 eV, 2.8 at 6.2 eV, 1.4 at 7.4 eV and 1.0 at 8.9 eV."]}, "run_times": {"this_property": ["HSE06 single point with band energies (64 atoms, 12 k-points, bands at 6 k-points): 30 s on 16 vCPUs (AMD EPYC).", "r²SCAN+rVV10 single point with independent-particle optics (64 atoms, 40 k-points, 20-point k-mesh for the optics, 226 bands, k·p interpolation between the k-points): 42 s on 16 vCPUs (AMD EPYC).", "r²SCAN+rVV10 single point with independent-particle optics (64 atoms, 40 k-points, 1 k-point for the optics, 92 empty bands): 34 s on 16 vCPUs (AMD EPYC).", "Together these used 28 vCPU-minutes."]}}